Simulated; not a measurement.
{"formula": "Mo2Ga3Al4", "space_group": "C2/m", "property": "plasma frequency and Fermi velocity", "method": {"name": "r²SCAN", "program": "The DFT code and BoltzTraP2 26.3.1", "known_error": "In our tests on 28 metals, its plasma frequencies missed the measured ones by 13% in the median and were mostly too high, most of all in the magnets Fe and FeSn, at 1.7 and 2.6 times the measured."}, "notes": ["BoltzTraP2 interpolated the bands from 404 irreducible k-points. The sums over the Fermi surface are at 300 K, without spin–orbit coupling. The plasma frequency is Drude's, unscreened. All electrons are taken to have one mean free path λ, which isn't calculated. Correlations that make electrons heavier are left out."], "structure": {"cell": {"a": 9.211, "b": 3.635, "c": 8.686, "beta": 111.33}, "sites": [["Mo", "4i", 0.3481, 0, 0.7916], ["Ga", "2a", 0, 0, 0], ["Ga", "4i", 0.3285, 0, 0.4519], ["Al", "4i", 0.0136, 0, 0.6715], ["Al", "4i", 0.3272, 0, 0.1115]], "relaxed_in": "r²SCAN", "starting_structure": "a calculated one from the Alexandria database"}, "values": {"plasma_frequency_eV": 2.99, "rms_fermi_velocity_1e5_m_per_s": 4.15, "resistivity_times_mean_free_path_1e-16_ohm_m2": 24.3, "lowest_plasma_frequency_eV": 2.83, "highest_plasma_frequency_eV": 3.08, "resistivity_times_mean_free_path_along_best_axis_1e-16_ohm_m2": 23.3, "resistivity_times_mean_free_path_along_worst_axis_1e-16_ohm_m2": 26.6}, "ground_state": {"method": "r²SCAN", "program": "dft", "energy_above_hull_meV_per_atom": 72, "magnetic_order": "none"}, "notes_on_the_results": {"notes": ["The plasma frequency is 3.08 eV along b, 3.04 at 8° from the normal to the ab plane and 2.83 at 8° from a, with a root mean square of 2.99. On their own k-mesh, these sums have 0.30 states per eV and atom at the Fermi level.", "The resistivity times λ is 26.6 × 10⁻¹⁶ Ω m² at 7° from the normal to the bc plane and 23.3 across that direction, with a harmonic mean of 24.3."]}, "run_times": {"this_property": ["r²SCAN single point with band energies, 3 runs (9 atoms, 384 k-points): from 7 s (bands at 184 k-points) to 12 s (bands at 320 k-points) on 16 vCPUs (AMD EPYC), summing to 30 s.", "BoltzTraP2, band interpolation and Boltzmann transport, 2 runs (9 atoms, 3 bands): 4 s (184 irreducible k-points) and 4 s (404 irreducible k-points) on 4 vCPUs (AMD EPYC).", "Together these used 8.5 vCPU-minutes."]}}